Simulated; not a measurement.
{"reaction": "[Co(C₄H₅O₆)(H₂O)₄]²⁺ ⇌ [Co(C₄H₄O₆)(H₂O)₄]⁺ + H⁺", "what": "Loss of a proton from Co(III) with 1 × L-tartrate, at a net charge of +2", "ligand": {"name": "L-tartrate", "as_a_neutral_molecule": "C₄H₆O₆", "SMILES_without_its_movable_protons,_and_with_its_donors_numbered": "[O-:2]C(=[O:3])[C@H]([O-:1])[C@@H]([O-:6])C([O-:4])=[O:5]"}, "about": "An equilibrium in water at 25 °C and infinite dilution, of the sort that decides what wet etches, cleans and polishes dissolve and keep in solution. A complex here has one central atom, and is given in its lowest form found, with whatever number of bound waters that has. Ions and ligands are crossed to fill series, so many of these species would really precipitate, polymerise or react further, or form too slowly to be seen, and none of that is considered.", "series": ["Loss of a proton from M(III) with 1 × L-tartrate, at a net charge of +2", "Loss of a proton from Co(III) with 1 × L, at a net charge of +2", "Loss of a proton from Co(III) with n × L-tartrate, at a net charge of +4 − 2n", "Loss of a proton from Co(III) with 1 × L-tartrate, at a net charge of q"], "method": {"solvent": "There are two models of the water, both inside a continuum. The fuller one gives each solute 12 explicit outer waters, beyond any that are bound to its centre. The other has no outer waters. The continuum has no hydrogen bonds, and hydrates small or highly charged ions too weakly, so without outer waters a reaction that neutralises charge is often too favourable by many powers of ten.", "structures": "The learned potential OrbMol-v2, with a cheap continuum and corrections from DFT, searched the number of bound waters, the donors, the protons' places, the shape and the conformation. The lowest forms were then relaxed in B3LYP-D4 by PySCF, in C-PCM water with SMD's radii, with def2-SVP on H to F, def2-TZVP on heavier atoms (less the main groups' f functions), and diffuse functions on N, chalcogens and halogens. They were ranked by their free energy in ωB97M-V, the main method, less 8 kJ/mol for each bound water, which is our estimate of its gain from outer waters. The lowest was given outer waters, as were any close second and any likely form with one or two more bound waters, which may last only among outer ones. The lowest of those was then taken, by that method and the potential's vibrations, or by DFT's own where those were in doubt. It's used in every method. The model with no outer waters uses the form from which that cluster was begun, which needn't be its own lowest. Except under its clusters, a species is described below as it is with no outer waters.", "outer_waters": "The learned potential searched about 250 arrangements of the outer waters on that form, and B3LYP-D4 relaxed the whole of the likeliest cluster in which the solute keeps its protons and ligands. Its vibrations are from one-sided differences of DFT's forces, less the potential's estimate of their anharmonic error. A solute X has the chemical potential of X(H₂O)₁₂, less that of (H₂O)₁₂ at a twelfth of the liquid's concentration. One minimum so stands for the liquid's many arrangements. Bound waters may come off as it relaxes, which leaves more than 12 outer ones, and those further ones are subtracted at water's own chemical potential. The solute's conformation isn't searched again among the waters, so it may keep an inner hydrogen bond that they would really open. A free ligand, or an ion with only water's ligands, usually has the mean of two or three independent searches. Any CCSD(T) value with outer waters is ωB97M-V's, plus what CCSD(T) changes in the reaction without them, in which each proton is for this counted as H₃O⁺ less H₂O. There is none if a species has another form among the waters.", "free_energies": "All methods share the terms for nuclear motion: a rigid rotor with B3LYP-D4's unscaled harmonic vibrations, from differences of its forces, with Grimme's free-rotor entropy for modes under about 100 cm⁻¹. Small imaginary wavenumbers, which waters' nearly free turns often give, count as real. The terms include the spin's multiplicity and the symmetry number, which for a complex and its clusters is that of its donors on the nearest ideal polyhedron, halved if it's chiral and its ligand isn't. A linear complex has the whole molecule's, if that is larger. Other forms, conformers and orbital degeneracy aren't counted. Solutes are at 1 mol/L, and water is the pure liquid.", "stand_ins": "So it searched again, with a closed-shell element standing in for the centre, for the forms of [Co(C₄H₅O₆)(H₂O)₄]²⁺, and for the forms of [Co(C₄H₄O₆)(H₂O)₄]⁺. DFT relaxed both results with the real element, and the second was taken if it was clearly lower or a new form.", "energies": "Final energies are single points by PySCF, in the def2-TZVPD basis with density fitting, in SMD's continuum of water at 25 °C, with SMD18's radii for Br and I and at least 2 Å for each metal. Elements past Kr have def2's scalar-relativistic core potentials, and there is no other relativity, no spin–orbit coupling and no counterpoise correction. The second continuum is C-PCM, with 1.2 times the van der Waals radii (1.32 Å for H, and at least 2.4 Å for metals) and no surface tensions. The values in a vacuum are on the same structures. There most ions with two or more negative charges don't bind their last electrons, which only the basis holds in.", "water": "With outer waters, a water molecule's chemical potential is the step from (H₂O)₁₂ to (H₂O)₁₃, by the means of about 16 searches of each. Without them, it's that of one molecule in the continuum, at 55.34 mol/L.", "protons": "With outer waters, the proton's chemical potential is calculated, as the step from (H₂O)₁₂ to H⁺(H₂O)₁₂. Without them it isn't calculated: its hydration free energy is −1112.5 kJ/mol, which Tissandier and colleagues derived from measurements (as given by Kelly, Cramer and Truhlar, J. Phys. Chem. B 111, 408).", "properties": "Charges, spins and Wiberg's bond orders are of ωB97M-V's orbitals in SMD, in intrinsic atomic orbitals that are built on the free atoms' Hartree–Fock orbitals. The frontier levels are that calculation's too, where the lowest empty one is often a diffuse state, and the dipole is about the centre of mass.", "tests": "Of 464 species that were searched again with twice the starts, 13 came out over 14 kJ/mol lower with outer waters, which is 2.5 powers of ten in a constant, and 13 as much higher. The largest fall was 25 kJ/mol. Of 925 searches of outer waters on ions that had several, 1 ended over 25 kJ/mol above their middle one, or the lower of two. Such a stray is left out, but wouldn't be noticed in a complex with a ligand, which nearly always has only one. In 189 reactions with no outer waters, ωB97M-V/def2-QZVPPD was 2.9 kJ/mol from the main method on average (4.2% of their free energies' mean size). In 189 reactions with no outer waters, ωB97M-V by Psi4 was 0.9 kJ/mol from the main method on average (1.3% of their free energies' mean size).", "runs": "The runs below include those on rival forms, whose warnings needn't apply to the forms that are used."}, "results": [{"model": "with 12 outer waters", "equation": "[Co(C₄H₅O₆)(H₂O)₄]²⁺ ⇌ [Co(C₄H₄O₆)(H₂O)₄]⁺ + H⁺", "known_error": "Against 183 pKa values of complexes and oxoacids that were measured, or follow from measured constants, ωB97M-V's values with 12 outer waters were 1.6 powers of ten off on average (26% of their mean size), with a mean error of −0.3. The other methods' average misses were: PBE0-D3(BJ) 2.2, r²SCAN-D4 2.6, CCSD(T) 2.1 (on 81). Between like-charged cases that differ only in the ion or the ligand, the 1548 changes were off by 55% of their measured mean size, and 90% of the 1221 of a power of ten or more had the right sign. Within one oxidation state, the 563 changes were off by 80% of their measured mean size, and 85% of the 362 of a power of ten or more had the right sign. The check of ωB97M-V, whose marks were 2 powers of ten, 50% and 85%, was missed. For the 27 with this case's charges, the mean error was −0.4, with a standard deviation of 1.6. For the 9 with this ligand, the mean error was −1.7, with a standard deviation of 3.1. Too few have this ion to give an error for those.", "scatter": "Independent searches of one solute's outer waters scatter by about 6 kJ/mol, which here is a standard deviation of about 1.4 in the value.", "pKa": {"ωB97M-V": 1.3, "PBE0-D3(BJ)": 0.3, "r²SCAN-D4": -0.2}, "agreement": "The 3 methods differ in sign, and span 1.5, or 115% of ωB97M-V's value. They share the structures and the model of the water, whose errors aren't in that spread."}, {"model": "with no outer waters", "equation": "[Co(C₄H₅O₆)(H₂O)₄]²⁺ ⇌ [Co(C₄H₄O₆)(H₂O)₄]⁺ + H⁺", "known_error": "Against 184 pKa values of complexes and oxoacids that were measured, or follow from measured constants, ωB97M-V's values with no outer waters were 3.7 powers of ten off on average (61% of their mean size), with a mean error of −1.6. The other methods' average misses were: PBE0-D3(BJ) 3.7, r²SCAN-D4 3.6, LC-ωPBE-D3(BJ) 3.8, CCSD(T) 4.3 (on 98). Between like-charged cases that differ only in the ion or the ligand, the 1583 changes were off by 91% of their measured mean size, and 87% of the 1256 of a power of ten or more had the right sign. Within one oxidation state, the 564 changes were off by 118% of their measured mean size, and 85% of the 363 of a power of ten or more had the right sign. The check of ωB97M-V, whose marks were 2 powers of ten, 50% and 85%, was missed. For the 27 with this case's charges, the mean error was −3.1, with a standard deviation of 2.6. For the 9 with this ligand, the mean error was −3.4, with a standard deviation of 1.5. Too few have this ion to give an error for those.", "pKa": {"ωB97M-V": -9.2, "PBE0-D3(BJ)": -6.8, "r²SCAN-D4": -8.6, "LC-ωPBE-D3(BJ)": -6.5}, "agreement": "The 4 methods agree in sign, and span 2.7, or 29% of ωB97M-V's value. They share the structures and the model of the water, whose errors aren't in that spread.", "in_another_continuum": {"ωB97M-V in C-PCM": -15.7}}], "free_energy's_parts_kJ_per_mol": {"ωB97M-V energy in a vacuum": 480.3, "ωB97M-V SMD solvation": 638.5, "the protons' cited hydration": -1112.5, "B3LYP-D4 nuclear motion, with spin and symmetry": -59.0, "total with no outer waters": -52.7, "ωB97M-V change to the model with outer waters": 60.3, "total with 12 outer waters": 7.6}, "species": [{"species": "[Co(C₄H₅O₆)(H₂O)₄]²⁺", "spin": "singlet", "spins_tried": ["singlet", "quintet"], "coordination_number": 6, "shape": "octahedral", "opposite_each_other": ["H₂O and H₂O", "H₂O and alcohol OH of C₄H₅O₆", "H₂O and carboxyl O of C₄H₅O₆"], "bonds_to_the_centre": [{"donor": "carboxyl O of C₄H₅O₆", "B3LYP-D4_lengths_Å": [1.858], "ωB97M-V_bond_orders": [0.48]}, {"donor": "alcohol OH of C₄H₅O₆", "B3LYP-D4_lengths_Å": [1.912], "ωB97M-V_bond_orders": [0.34]}, {"donor": "H₂O", "B3LYP-D4_lengths_Å": [1.912, 1.915, 1.926, 1.945], "ωB97M-V_bond_orders": [0.36, 0.37, 0.34, 0.3]}], "ωB97M-V_charges_e": {"Co": 1.5, "C₄H₅O₆": -0.33, "H₂O, on average": 0.21}, "the_ligands'_movable_protons_are_on": {"alcohol O, bound to the centre": 1, "alcohol O": 1, "carboxyl O": 1}, "most_positive_proton": {"on": "O", "ωB97M-V_charge_e": 0.461, "B3LYP-D4_bond_length_Å": 0.976}, "ωB97M-V_levels_eV": {"highest filled": -10.818, "lowest empty": -1.26}, "ωB97M-V_dipole_D": 21.66, "ωB97M-V_SMD_solvation_energy_kJ_per_mol": -1052.1, "B3LYP-D4_zero_point_energy_kJ_per_mol": 554.4, "symmetry_number": 1, "searched": {"relaxations by the learned potential": 792, "constitutions ranked by DFT": 88, "forms that DFT began to relax": 27}, "other_forms": [{"form": "[Co(C₄H₅O₆)(H₂O)₅]²⁺", "spin": "singlet", "shape": "octahedral", "donors": {"carboxyl O of C₄H₅O₆": 1, "H₂O": 5}, "the_ligands'_movable_protons_are_on": {"carboxyl O": 1, "alcohol O": 2}, "free_energy_above_it_with_no_outer_waters_kJ_per_mol": {"ωB97M-V": 15.7, "PBE0-D3(BJ)": 16.9, "r²SCAN-D4": 13.7, "LC-ωPBE-D3(BJ)": 21.8}}, {"form": "[Co(C₄H₅O₆)(H₂O)₅]²⁺", "spin": "quintet", "shape": "octahedral", "donors": {"carboxyl O of C₄H₅O₆": 1, "H₂O": 5}, "the_ligands'_movable_protons_are_on": {"carboxyl O": 2, "alcohol O": 1}, "free_energy_above_it_with_no_outer_waters_kJ_per_mol": {"ωB97M-V": 26.9, "PBE0-D3(BJ)": 6.6, "r²SCAN-D4": 83.6, "LC-ωPBE-D3(BJ)": 35.8}}], "B3LYP-D4_harmonic_wavenumbers_cm⁻¹": "40 68 71 96 118 119 133 147 151 191 199 212 221 238 244 272 275 295 304 329 349 404 424 444 471 473 499 508 531 533 578 591 618 643 658 675 677 705 799 804 825 833 842 847 881 910 1001 1024 1082 1127 1195 1223 1226 1259 1300 1335 1358 1388 1390 1578 1594 1604 1641 1728 1792 3104 3145 3199 3594 3682 3687 3698 3701 3734 3754 3756 3773 3773", "B3LYP-D4_atoms_Å": "Co 0.000 0.000 0.000; O 1.173 0.627 1.297; C 1.609 -0.241 2.168; O 2.349 0.049 3.093; C 1.117 -1.680 1.966; O 0.329 -1.727 0.751; C 0.252 -2.153 3.134; O -0.906 -1.343 3.276; C -0.163 -3.620 2.937; O -1.455 -3.869 3.061; O 0.644 -4.494 2.699; H 1.989 -2.337 1.855; H 0.868 -2.117 4.046; O -1.194 -0.748 -1.342; O -0.254 1.761 -0.700; O 1.461 -0.279 -1.225; O -1.514 0.184 1.158; H 0.700 -2.360 0.108; H -0.894 -0.876 4.127; H -1.931 -3.029 3.237; H -2.131 -0.557 -1.153; H -1.033 -0.443 -2.253; H 0.133 2.451 -0.129; H -1.190 2.006 -0.829; H 1.398 0.293 -2.013; H 2.323 -0.074 -0.817; H -1.420 -0.362 1.990; H -1.633 1.104 1.455", "forms_compared_with_outer_waters": {"about": "Each is from its own search, and as DFT left it. Their free energies are by ωB97M-V and the learned potential's vibrations, and are unsure by about 10 kJ/mol. ", "forms": [{"form": "[Co(C₄H₅O₆)(H₂O)₄]²⁺", "spin": "singlet", "shape": "octahedral", "donors": {"carboxyl O of C₄H₅O₆": 1, "alcohol OH of C₄H₅O₆": 1, "H₂O": 4}, "the_ligands'_movable_protons_are_on": {"alcohol O, bound to the centre": 1, "alcohol O": 1, "carboxyl O": 1}, "free_energy_kJ_per_mol": 0}, {"form": "[Co(C₄H₅O₆)(H₂O)₅]²⁺", "spin": "singlet", "shape": "octahedral", "donors": {"carboxyl O of C₄H₅O₆": 1, "H₂O": 5}, "the_ligands'_movable_protons_are_on": {"carboxyl O": 1, "alcohol O": 2}, "free_energy_kJ_per_mol": 26}]}, "its_clusters_with_outer_waters": [{"hydrogen_bonds_given_to_the_outer_waters": 9, "hydrogen_bonds_taken_from_them": 4, "ωB97M-V_charge_on_them_e": 0.81, "B3LYP-D4_bonds_to_the_centre_Å": {"carboxyl O of C₄H₅O₆": [1.862], "alcohol OH of C₄H₅O₆": [1.903], "H₂O": [1.915, 1.924, 1.928, 1.935]}, "ωB97M-V_chemical_potential_less_that_with_no_outer_waters_kJ_per_mol": -103.1}], "the_first_cluster's_B3LYP-D4_atoms_Å": "Co 0.000 0.000 0.000; O 1.086 0.421 1.452; C 1.623 -0.569 2.078; O 2.445 -0.417 2.984; C 1.153 -1.955 1.634; O 0.326 -1.812 0.482; C 0.338 -2.639 2.750; O -0.878 -1.968 2.988; C 0.040 -4.083 2.341; O -1.249 -4.394 2.245; O 0.908 -4.894 2.099; H 2.039 -2.563 1.397; H 0.960 -2.685 3.659; O -1.098 -0.392 -1.536; O -0.296 1.866 -0.361; O 1.587 -0.014 -1.073; O -1.546 -0.065 1.162; H 0.548 -2.520 -0.296; H -0.779 -1.291 3.726; H -1.779 -3.607 2.503; H -2.060 -0.513 -1.334; H -0.798 -1.096 -2.172; H 0.079 2.447 0.363; H -1.282 2.084 -0.429; H 1.468 0.068 -2.059; H 2.208 0.731 -0.802; H -1.424 -0.845 1.767; H -1.551 0.730 1.778; O -1.381 1.927 2.886; H -0.682 2.534 2.539; H -2.157 2.479 3.069; O -2.849 2.412 -0.587; H -3.034 2.918 -1.393; H -3.291 1.544 -0.717; O 0.326 2.679 -3.012; H -0.532 2.944 -3.378; H 0.137 2.429 -2.081; O -1.205 -5.289 -0.640; H -1.472 -5.076 0.271; H -2.012 -5.182 -1.167; O 0.749 -3.488 -1.268; H 0.043 -4.164 -1.100; H 0.507 -3.047 -2.117; O -0.063 -1.989 -3.402; H 0.474 -1.231 -3.735; H -0.614 -2.292 -4.140; O -0.609 -0.013 4.712; H -1.206 -0.012 5.474; H -0.891 0.749 4.152; O 1.354 0.299 -3.732; H 0.955 1.206 -3.639; H 2.206 0.418 -4.178; O 0.627 3.340 1.675; H 0.644 4.307 1.618; H 1.526 3.057 1.972; O 3.269 1.903 -0.393; H 3.007 2.743 -0.802; H 3.252 2.076 0.577; O 3.091 2.306 2.364; H 2.956 1.411 2.745; H 3.785 2.730 2.892; O -3.634 -0.263 -0.672; H -4.434 -0.794 -0.805; H -3.335 -0.421 0.243"}, {"species": "[Co(C₄H₄O₆)(H₂O)₄]⁺", "spin": "singlet", "spins_tried": ["singlet", "quintet"], "coordination_number": 6, "shape": "octahedral", "opposite_each_other": ["H₂O and H₂O", "H₂O and alcohol O of C₄H₄O₆", "H₂O and carboxyl O of C₄H₄O₆"], "bonds_to_the_centre": [{"donor": "alcohol O of C₄H₄O₆", "B3LYP-D4_lengths_Å": [1.84], "ωB97M-V_bond_orders": [0.56]}, {"donor": "carboxyl O of C₄H₄O₆", "B3LYP-D4_lengths_Å": [1.866], "ωB97M-V_bond_orders": [0.46]}, {"donor": "H₂O", "B3LYP-D4_lengths_Å": [1.92, 1.943, 1.963, 1.978], "ωB97M-V_bond_orders": [0.35, 0.31, 0.28, 0.25]}], "ωB97M-V_charges_e": {"Co": 1.46, "C₄H₄O₆": -1.15, "H₂O, on average": 0.17}, "the_ligands'_movable_protons_are_on": {"alcohol O": 1, "carboxyl O": 1}, "most_positive_proton": {"on": "O", "ωB97M-V_charge_e": 0.447, "B3LYP-D4_bond_length_Å": 0.974}, "ωB97M-V_levels_eV": {"highest filled": -10.006, "lowest empty": -0.347}, "ωB97M-V_dipole_D": 16.89, "ωB97M-V_SMD_solvation_energy_kJ_per_mol": -413.6, "B3LYP-D4_zero_point_energy_kJ_per_mol": 516.7, "symmetry_number": 1, "searched": {"relaxations by the learned potential": 696, "constitutions ranked by DFT": 88, "forms that DFT began to relax": 27}, "other_forms": [{"form": "[Co(C₄H₄O₆)(H₂O)₃]⁺", "spin": "singlet", "shape": "octahedral", "donors": {"carboxyl O of C₄H₄O₆": 2, "alcohol OH of C₄H₄O₆": 1, "H₂O": 3}, "the_ligands'_movable_protons_are_on": {"alcohol O, bound to the centre": 1, "alcohol O": 1}, "free_energy_above_it_with_no_outer_waters_kJ_per_mol": {"ωB97M-V": 13.5, "PBE0-D3(BJ)": 13.1, "r²SCAN-D4": 14.8, "LC-ωPBE-D3(BJ)": 10.1}}, {"form": "[Co(C₄H₅O₆)(OH)(H₂O)₃]⁺", "spin": "quintet", "shape": "octahedral", "donors": {"carboxyl O of C₄H₅O₆": 1, "alcohol OH of C₄H₅O₆": 1, "H₂O": 3, "OH": 1}, "the_ligands'_movable_protons_are_on": {"alcohol O, bound to the centre": 1, "alcohol O": 1, "carboxyl O": 1}, "free_energy_above_it_with_no_outer_waters_kJ_per_mol": {"ωB97M-V": 47.5, "PBE0-D3(BJ)": 12.1, "r²SCAN-D4": 45.4, "LC-ωPBE-D3(BJ)": 44.4}}], "B3LYP-D4_harmonic_wavenumbers_cm⁻¹": "7 59 65 80 106 112 146 149 164 176 188 193 196 216 232 246 269 283 304 344 364 389 422 429 449 459 476 494 519 534 584 595 609 625 640 647 693 746 763 781 793 805 846 906 913 1004 1086 1100 1126 1182 1222 1264 1304 1330 1344 1354 1422 1580 1588 1597 1600 1692 1760 3040 3052 3114 3689 3697 3703 3710 3724 3748 3770 3780 3794", "B3LYP-D4_atoms_Å": "Co 0.000 0.000 0.000; O 0.799 -0.845 1.459; C 0.843 -0.118 2.538; O 1.351 -0.502 3.586; C 0.197 1.267 2.382; O -0.416 1.391 1.131; C 1.249 2.371 2.608; O 2.307 2.225 1.675; C 0.634 3.758 2.475; O 1.075 4.597 1.714; O -0.393 3.951 3.290; H -0.546 1.356 3.195; H 1.630 2.283 3.641; O -1.688 -0.850 0.451; O 1.648 0.854 -0.490; O 0.478 -1.508 -1.189; O -0.863 0.881 -1.527; H 2.350 0.199 -0.652; H -0.127 -1.618 -1.943; H -2.265 -1.000 -0.320; H -1.587 1.468 -1.244; H 2.644 3.108 1.437; H -0.229 1.457 -1.992; H -2.182 -0.252 1.042; H 1.966 1.431 0.266; H 0.483 -2.364 -0.726; H -0.738 4.860 3.188", "its_clusters_with_outer_waters": [{"hydrogen_bonds_given_to_the_outer_waters": 8, "hydrogen_bonds_taken_from_them": 5, "ωB97M-V_charge_on_them_e": 0.44, "B3LYP-D4_bonds_to_the_centre_Å": {"alcohol O of C₄H₄O₆": [1.861], "carboxyl O of C₄H₄O₆": [1.869], "H₂O": [1.933, 1.941, 1.952, 1.964]}, "ωB97M-V_chemical_potential_less_that_with_no_outer_waters_kJ_per_mol": -49.8}], "the_first_cluster's_B3LYP-D4_atoms_Å": "Co 0.000 0.000 0.000; O 1.109 -0.941 1.175; C 1.785 -0.206 1.992; O 2.590 -0.679 2.801; C 1.498 1.297 1.884; O 0.502 1.530 0.932; C 2.779 2.076 1.532; O 3.301 1.623 0.295; C 2.489 3.572 1.445; O 2.766 4.193 0.422; O 1.959 4.077 2.522; H 1.179 1.624 2.891; H 3.516 1.929 2.342; O -1.466 -0.217 1.253; O 1.487 0.267 -1.207; O -0.482 -1.669 -0.916; O -1.127 1.005 -1.237; H 1.976 -0.600 -1.439; H -0.455 -1.591 -1.915; H -2.091 -0.926 0.963; H -2.085 0.728 -1.225; H 3.560 2.410 -0.221; H -1.131 1.959 -0.977; H -2.023 0.616 1.298; H 2.159 0.834 -0.745; H 0.141 -2.400 -0.656; H 1.751 5.085 2.458; O -3.048 -2.074 0.009; H -2.215 -2.283 -0.465; H -3.420 -2.913 0.318; O 1.416 6.586 2.474; H 1.684 6.885 1.567; H 0.458 6.730 2.525; O 0.777 0.990 -3.808; H 0.186 1.757 -3.838; H 1.042 0.911 -2.864; O 2.432 6.919 -0.014; H 2.563 5.945 0.031; H 1.813 7.060 -0.747; O -0.421 -1.428 -3.568; H -1.275 -1.523 -4.016; H -0.109 -0.503 -3.752; O 2.773 -1.901 -1.799; H 2.339 -2.583 -1.237; H 2.554 -2.174 -2.722; O -3.090 1.915 1.194; H -2.514 2.623 0.837; H -3.540 1.551 0.405; O 1.283 -3.593 -0.196; H 1.185 -4.524 -0.445; H 1.717 -3.582 0.697; O 1.898 -2.741 -4.279; H 1.012 -2.327 -4.154; H 2.276 -2.301 -5.056; O -1.021 3.431 0.021; H -0.303 2.924 0.486; H -0.631 4.261 -0.290; O -3.723 0.340 -1.088; H -4.276 0.348 -1.884; H -3.700 -0.592 -0.772; O 2.638 -3.451 2.187; H 2.238 -3.933 2.927; H 2.630 -2.506 2.465"}], "run_times": ["a search by a learned potential (OrbMol-v2, with a cheap continuum), with single points and forces by B3LYP-D4 in C-PCM water in PySCF, 4 runs (30 to 34 atoms): 1,563 to 3,746 s each on 16 vCPUs (AMD EPYC, Intel Xeon).", "relaxation of the likeliest forms by B3LYP-D4 in C-PCM water, in PySCF, 6 runs (27 to 31 atoms): 903 to 7,888 s each on 16 vCPUs (AMD EPYC, Intel Xeon).", "a search by a learned potential (OrbMol-v2, with a cheap continuum and a closed-shell stand-in for the centre), with single points and forces by B3LYP-D4 in C-PCM water in PySCF, 2 runs (30 to 31 atoms): 2,095 to 2,609 s each on 16 vCPUs (AMD EPYC, Intel Xeon).", "a search by a learned potential (OrbMol-v2, with a cheap continuum), with single points by B3LYP-D4 in C-PCM water in PySCF (3 atoms): 18 s on 8 vCPUs (AMD EPYC).", "relaxation of the likeliest forms by B3LYP-D4 in C-PCM water, in PySCF (3 atoms): 17 s on 4 vCPUs (AMD EPYC).", "vibrations by B3LYP-D4 in C-PCM water, in PySCF (3 atoms): 5 s on 4 vCPUs (AMD EPYC).", "def2-TZVPD single points in PySCF, in four functionals in SMD water, and in ωB97M-V also in C-PCM and a vacuum (3 atoms): 11 s on 4 vCPUs (AMD EPYC).", "def2-TZVPD single points in PySCF, in four functionals in SMD water, and in ωB97M-V also in C-PCM and a vacuum, 16 runs (24 to 31 atoms): 773 to 2,358 s each on 8 vCPUs (AMD EPYC, Intel Xeon).", "vibrations by B3LYP-D4 in C-PCM water, in PySCF, 3 runs (24 to 28 atoms): 969 to 1,618 s each on 16 vCPUs (AMD EPYC, Intel Xeon).", "vibrations by B3LYP-D4 in C-PCM water, in PySCF, 3 runs (27 to 31 atoms): 980 to 1,431 s each on 32 vCPUs (AMD EPYC, Intel Xeon).", "a search of outer waters by a learned potential (OrbMol-v2, with a cheap continuum), 3 runs (63 to 67 atoms): 1,761 to 1,991 s each on 32 vCPUs (AMD EPYC).", "relaxation with outer waters by B3LYP-D4 in C-PCM water, in PySCF, 3 runs (63 to 67 atoms): 1,229 to 4,418 s each on 32 vCPUs (AMD EPYC, Intel Xeon).", "def2-TZVPD single points in PySCF, in three functionals in SMD water, 2 runs (63 to 64 atoms): 2,585 to 2,924 s each on 32 vCPUs (AMD EPYC).", "def2-TZVPD single points in PySCF, in three functionals in SMD water (67 atoms): 1,622 s on 60 vCPUs (Intel Xeon).", "vibrations with outer waters by B3LYP-D4 in C-PCM water, in PySCF, 8 runs (63 to 64 atoms): 3,026 to 7,068 s each on 32 vCPUs (AMD EPYC)."]}